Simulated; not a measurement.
{"formula": "AgAsTeO6", "space_group": "P-31c", "property": "phonon spectrum", "method": {"name": "harmonic phonons by finite displacements in r²SCAN", "program": "The DFT code for the forces and phonopy 4.13 for the interpolation, with our own scripts for the force constants and sums", "known_error": "In our tests of r²SCAN on insulators without moments, the highest optical frequency at Γ, without any longitudinal shift, was typically 1.3% from the measured one (91 crystals) and the entropy at 298 K 1.2% (62), with nine in ten within about 6 and 4%, but one soft polar mode was 30% too low."}, "notes": ["The force constants are from frozen waves at 4 distinct wavevectors, on a superlattice that is at least 10 Å across.", "The LO–TO splitting is from Born charges and ε∞ found by perturbation theory with r²SCAN.", "The sums over the modes are given whether or not the crystal survives to each temperature, and leave out anharmonicity and thermal expansion.", "An instability between the calculated wavevectors could be missed, as could a weak one to a uniform strain.", "The Debye temperature is that of a Debye spectrum with the same mean frequency, and can lie far from the usual one, which rests on the sound waves.", "The dispersion's lines are in the reciprocal axes of the conventional cell, and run from Γ up to the wave that doubles the primitive cell. A point with * is interpolated, which is least sure for the lowest branches, and can make a real mode imaginary. At ζ = 0 the longitudinal modes have their shift for that direction.", "The values leave out spin–orbit coupling.", "The remaining notes are on the crystal's structure and ground state.", "r²SCAN puts Cu's and Ag's filled d levels too high, so such a compound's gap is typically 0.8 to 1.5 eV too narrow, and can close."], "structure": {"cell": {"a": 5.023, "c": 10.606}, "sites": [["Ag", "2b", 0, 0, 0], ["As", "2c", "1/3", "2/3", 0.25], ["Te", "2d", "2/3", "1/3", 0.25], ["O", "12i", 0.0135, 0.3848, 0.1504]], "relaxed_in": "r²SCAN", "starting_structure": "a calculated one from the Alexandria database"}, "values": {"has_imaginary_modes": false, "highest_frequency_cm-1": 720, "optical_frequencies_at_gamma_cm-1": [35, 35, 64, 64, 78, 78, 80, 105, 113, 164, 167, 232, 232, 237, 237, 288, 290, 327, 329, 331, 331, 335, 335, 375, 375, 376, 376, 480, 480, 482, 482, 528, 528, 530, 530, 590, 590, 596, 598, 598, 607, 659, 660, 665, 690, 690, 701, 701, 705, 705, 720], "frequencies_at_zone_boundary_cm-1": {"A": [22, 22, 22, 22, 53, 53, 72, 72, 72, 72, 121, 121, 166, 166, 234, 234, 234, 234, 289, 289, 328, 328, 333, 333, 333, 333, 375, 375, 375, 375, 481, 481, 481, 481, 529, 529, 529, 529, 594, 594, 594, 594, 608, 608, 659, 659, 690, 690, 703, 703, 703, 703, 719, 719], "M": [49, 60, 66, 69, 70, 75, 92, 92, 100, 118, 129, 135, 225, 230, 231, 234, 246, 247, 282, 285, 285, 287, 290, 293, 311, 314, 394, 399, 406, 412, 490, 492, 503, 503, 536, 540, 567, 576, 603, 606, 608, 615, 635, 645, 653, 661, 661, 661, 690, 692, 708, 709, 713, 715], "L": [58, 58, 63, 63, 73, 73, 92, 92, 112, 112, 132, 132, 227, 227, 232, 232, 246, 246, 283, 283, 286, 286, 292, 292, 312, 312, 396, 396, 409, 409, 490, 490, 503, 503, 538, 538, 572, 572, 602, 602, 614, 614, 636, 636, 657, 657, 664, 664, 691, 691, 707, 707, 714, 714]}, "dispersion_cm-1": {"(ζ, 0, 0)": {"ζ = 0": [0, 0, 0, 35, 35, 64, 64, 78, 80, 84, 105, 113, 164, 167, 232, 232, 237, 237, 288, 289, 327, 329, 331, 335, 335, 360, 375, 376, 376, 394, 480, 480, 482, 488, 528, 530, 530, 590, 590, 596, 598, 598, 607, 659, 660, 663, 665, 689, 689, 701, 701, 705, 717, 720], "ζ = 1/4*": [37, 44, 53, 65, 66, 71, 73, 88, 91, 98, 139, 147, 159, 160, 231, 235, 239, 244, 282, 285, 304, 311, 325, 326, 334, 336, 384, 387, 396, 400, 486, 490, 497, 500, 524, 526, 583, 584, 596, 599, 600, 601, 606, 656, 656, 660, 662, 685, 691, 692, 704, 705, 712, 717], "ζ = 1/2": [49, 60, 66, 69, 70, 75, 92, 92, 100, 118, 129, 135, 225, 230, 231, 234, 246, 247, 282, 285, 285, 287, 290, 293, 311, 314, 394, 399, 406, 412, 490, 492, 503, 503, 536, 540, 567, 576, 603, 606, 608, 615, 635, 645, 653, 661, 661, 661, 690, 692, 708, 709, 713, 715]}, "(ζ, ζ, 0)": {"ζ = 0": [0, 0, 0, 35, 35, 64, 64, 78, 80, 84, 105, 113, 164, 167, 232, 232, 237, 237, 288, 289, 327, 329, 331, 335, 335, 360, 375, 376, 376, 394, 480, 480, 482, 488, 528, 530, 530, 590, 590, 596, 598, 598, 607, 659, 660, 663, 665, 689, 689, 701, 701, 705, 717, 720], "ζ = 1/3*": [59, 59, 63, 63, 93, 94, 108, 108, 128, 128, 146, 148, 213, 213, 223, 227, 227, 229, 269, 269, 277, 277, 322, 322, 334, 337, 357, 357, 418, 425, 482, 483, 529, 531, 531, 533, 562, 562, 595, 595, 622, 638, 640, 640, 654, 654, 660, 660, 690, 690, 710, 710, 710, 711], "ζ = 1/2": [49, 60, 66, 69, 70, 75, 92, 92, 100, 118, 129, 135, 225, 230, 231, 234, 246, 247, 282, 285, 285, 287, 290, 293, 311, 314, 394, 399, 406, 412, 490, 492, 503, 503, 536, 540, 567, 576, 603, 606, 608, 615, 635, 645, 653, 661, 661, 661, 690, 692, 708, 709, 713, 715]}, "(0, 0, ζ)": {"ζ = 0": [0, 0, 0, 35, 35, 64, 64, 78, 78, 80, 113, 125, 164, 167, 232, 232, 237, 237, 288, 289, 327, 329, 331, 331, 335, 335, 375, 375, 376, 376, 480, 480, 482, 482, 528, 528, 530, 530, 590, 590, 598, 598, 607, 609, 659, 660, 689, 689, 701, 701, 705, 705, 717, 720], "ζ = 1/4*": [12, 12, 28, 31, 31, 67, 67, 72, 76, 76, 116, 124, 164, 167, 232, 232, 236, 236, 288, 289, 327, 329, 332, 332, 334, 334, 375, 375, 376, 376, 480, 480, 482, 482, 529, 529, 530, 530, 591, 591, 597, 597, 607, 609, 659, 660, 689, 689, 702, 702, 705, 705, 717, 720], "ζ = 1/2": [22, 22, 22, 22, 53, 53, 72, 72, 72, 72, 121, 121, 166, 166, 234, 234, 234, 234, 289, 289, 328, 328, 333, 333, 333, 333, 375, 375, 375, 375, 481, 481, 481, 481, 529, 529, 529, 529, 594, 594, 594, 594, 608, 608, 659, 659, 690, 690, 703, 703, 703, 703, 719, 719]}}, "density_of_states": {"bin_width_cm-1": 40, "percent_of_modes": [1, 10, 8, 4, 2, 6, 4, 9, 4, 4, 3, 0, 7, 4, 7, 7, 8, 12, 0]}, "mean_frequency_cm-1": 391, "mean_frequency_by_element_cm-1": {"Ag": 77, "As": 303, "Te": 249, "O": 482}, "debye_temperature_of_the_mean_frequency_K": 751, "widest_gap_cm-1": 54, "branch_groups": [{"branches": 18, "range_cm-1": [0, 252], "kinetic_energy_percent": {"Ag": 33, "O": 32, "Te": 21, "As": 14}}, {"branches": 12, "range_cm-1": [267, 426], "kinetic_energy_percent": {"O": 68, "As": 20, "Te": 11}}, {"branches": 24, "range_cm-1": [480, 720], "kinetic_energy_percent": {"O": 92}}], "zero_point_energy_meV_per_atom": 72.8, "vibrational_free_energy_meV_per_atom": {"50 K": 72, "100 K": 70, "200 K": 60, "298 K": 44, "600 K": -42, "1000 K": -210}, "vibrational_entropy_J_per_K_mol_atoms": {"50 K": 2.2, "100 K": 6.0, "200 K": 13.2, "298 K": 19.6, "600 K": 34.1, "1000 K": 46.1}, "isochoric_heat_capacity_J_per_K_mol_atoms": {"50 K": 3.7, "100 K": 7.4, "200 K": 13.9, "298 K": 18.1, "600 K": 22.7, "1000 K": 24.1}, "isochoric_specific_heat_at_298_K_J_per_g_K": 0.4, "mean_on_site_force_constant_N_per_m": {"Ag": 43, "As": 538, "Te": 727, "O": 252}, "rms_displacement_along_one_axis_at_298_K_Å": {"Ag": 0.124, "As": 0.078, "Te": 0.077, "O": 0.093}, "rms_displacement_along_one_axis_at_0_K_Å": {"Ag": 0.047, "As": 0.035, "Te": 0.031, "O": 0.055}, "rms_displacement_by_axis_at_298_K_Å": {"Ag": {"c": 0.102, "perpendicular to c": 0.134}, "As": {"c": 0.095, "perpendicular to c": 0.068}, "Te": {"c": 0.096, "perpendicular to c": 0.066}, "O": {"c": 0.104, "perpendicular to c": 0.087}}}, "ground_state": {"method": "r²SCAN", "program": "dft", "energy_above_hull_meV_per_atom": 0, "magnetic_order": "none"}, "notes_on_the_results": {"notes": ["The optical frequencies at Γ are without the shift of the longitudinal modes, which takes none above the highest.", "The zone's boundary is listed only where a wave doubles the cell. The softest mode there has 34% of its kinetic energy on Te, 26% on O, 20% on As and 20% on Ag, and moves the atoms mostly perpendicular to c."]}, "run_times": {"this_property": ["r²SCAN single point (18 atoms, 256 k-points): 24 s on 4 vCPUs (AMD EPYC).", "r²SCAN single point, 47 runs: from 20 s (18 atoms, 256 k-points) to 62 s (36 atoms, 128 k-points) on 16 vCPUs (AMD EPYC), summing to 34 min.", "r²SCAN DFPT permittivity and Born charges with their ground state (18 atoms, 108 k-points, further k-points of its own for the field's response): 54 s on 16 vCPUs (AMD EPYC).", "phonopy, phonon spectrum and thermal properties from given force constants (18 atoms): 6 s on 4 vCPUs (AMD EPYC).", "phonopy, phonon density of states from given force constants (18 atoms): 4 s on 4 vCPUs (AMD EPYC).", "phonopy, phonon dispersion from given force constants (18 atoms): 2 s on 4 vCPUs (AMD EPYC).", "Together these used 9.4 vCPU-hours."]}}